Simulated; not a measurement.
{"formula": "LaPdSb", "space_group": "P6_3/mmc", "property": "Seebeck coefficient against doping and temperature", "of": {"carriers": "holes"}, "method": {"name": "Boltzmann equation at a constant relaxation time, on r²SCAN's bands with spin–orbit coupling and without rVV10", "program": "The DFT code and BoltzTraP2 26.3.1", "known_error": "In our tests on six undoped semimetals at 300 K, it had the wrong sign in four, and missed the measured coefficients by 9 to 177 μV/K. In later tests with the DFT code on ScAs and WSi₂, whose bands overlap by over 1 eV, it had the right signs, and missed their small coefficients by up to 7 μV/K. Our only test on a doped crystal whose bands overlap by over 0.1 eV in r²SCAN was Cu₃SbSe₄, which is really a semiconductor, and there it missed measured coefficients by up to 340 μV/K. Our checks add no k-points between the lines that a note describes, so a value can occasionally be off by several times what they show, above all where many bands cross near an edge, as in a supercell."}, "notes": ["Each mass is that of one parabolic band with as many holes and the same conductivity or Seebeck coefficient. Those are of the holes alone, and count the undoped crystal's own among them.", "The values without an axis are for grains of all orientations side by side.", "While one sign of carrier conducts, the coefficient depends on how the relaxation time changes with energy, and not on its length. The second set of values has scattering in proportion to the density of states, which in doped crystals missed measurements by more, nearly always falling short, and sometimes had the wrong sign. Among undoped semimetals it had the measured sign in CoSi, NbP, NbAs, TaAs and ScAs, but on r²SCAN's bands not in Fe₂VAl.", "Doping only moves the Fermi level in the static crystal's bands, which is crude at 10²¹ per cm³. Phonon drag and polarons are left out, and whether the crystal can be so doped or so heated isn't calculated."], "caution": "Some of these results are doubtful; see the notes after them.", "structure": {"cell": {"a": 4.612, "c": 8.206}, "sites": [["La", "2a", 0, 0, 0], ["Pd", "2c", "1/3", "2/3", 0.25], ["Sb", "2d", "1/3", "2/3", 0.75]], "relaxed_in": "r²SCAN+rVV10", "starting_structure": "a calculated one from the Materials Project"}, "values": {"net_doping_per_cm3": [1e+18, 1e+19, 1e+20, 1e+21], "seebeck_coefficient_microvolt_per_K": {"300 K": [-15, -13, 3, 14], "600 K": [-6, -5, 7, 28], "900 K": [2, 3, 12, 40]}, "seebeck_coefficient_with_scattering_by_density_of_states_microvolt_per_K": {"300 K": [70, 68, 48, -3], "600 K": [45, 44, 36, -5], "900 K": [37, 37, 32, -6]}, "seebeck_coefficient_by_axis_microvolt_per_K": {"a": {"300 K": [-10, -9, 6, 15], "600 K": [5, 6, 16, 29], "900 K": [18, 18, 25, 42]}, "c": {"300 K": [-53, -50, -21, null], "600 K": [-84, -82, -56, 16], "900 K": [-99, -98, -80, 22]}}, "conductivity_over_relaxation_time_1e18_per_ohm_m_s": {"300 K": [24, 24, 24, 73], "600 K": [33, 33, 33, 72], "900 K": [42, 42, 42, 71]}, "conductivity_over_relaxation_time_by_axis_1e18_per_ohm_m_s": {"a": {"300 K": [32, 32, 33, 100], "600 K": [43, 43, 44, 99], "900 K": [54, 54, 56, 97]}, "c": {"300 K": [8.0, 7.9, 7.7, null], "600 K": [12, 12, 11, 19], "900 K": [16, 16, 16, 19]}}, "undoped_seebeck_coefficient_microvolt_per_K": {"300 K": -15, "600 K": -6, "900 K": 2}, "undoped_seebeck_coefficient_with_scattering_by_density_of_states_microvolt_per_K": {"300 K": 70, "600 K": 45, "900 K": 37}, "undoped_seebeck_coefficient_by_axis_microvolt_per_K": {"a": {"300 K": -10, "600 K": 5, "900 K": 17}, "c": {"300 K": -53, "600 K": -84, "900 K": -100}}, "undoped_conductivity_over_relaxation_time_1e18_per_ohm_m_s": {"300 K": 24, "600 K": 33, "900 K": 42}, "undoped_conductivity_over_relaxation_time_by_axis_1e18_per_ohm_m_s": {"a": {"300 K": 32, "600 K": 43, "900 K": 54}, "c": {"300 K": 8.0, "600 K": 12, "900 K": 16}}, "undoped_carriers_of_each_sign_per_cm3": {"300 K": 1.7e+20, "600 K": 2.6e+20, "900 K": 3.6e+20}, "fermi_level_below_the_valence_band_top_eV": {"300 K": [0.31, 0.31, 0.32, 0.74], "600 K": [0.37, 0.37, 0.39, 0.73], "900 K": [0.43, 0.43, 0.45, 0.72]}, "conductivity_mass_in_electron_masses": {"300 K": [0.24, 0.24, 0.24, 0.39], "600 K": [0.26, 0.26, 0.27, 0.39], "900 K": [0.29, 0.29, 0.3, 0.4]}, "seebeck_mass_in_electron_masses": {"300 K": [0.41, 0.4, 0.39, 0.47], "600 K": [0.4, 0.4, 0.4, 0.47], "900 K": [0.41, 0.41, 0.41, 0.47]}, "highest_power_factor_over_relaxation_time_1e10_W_per_m_K2_s": {"300 K": 1.8, "600 K": 6.2, "900 K": 11}, "doping_at_that_power_factor_per_cm3": {"300 K": 3e+20, "600 K": 7e+20, "900 K": 9e+20}, "seebeck_coefficient_at_that_power_factor_microvolt_per_K": {"300 K": 23, "600 K": 33, "900 K": 41}, "overlap_of_these_bands_eV": 0.29}, "ground_state": {"method": "r²SCAN+rVV10", "program": "dft", "energy_above_hull_meV_per_atom": 0, "magnetic_order": "none"}, "notes_on_the_results": {"notes": ["The undoped crystal's own electrons and holes change the coefficient by 10 μV/K or more up to 10²⁰ per cm³ at 300 K, up to 10²⁰ at 600 K and up to 10²⁰ at 900 K, and the second set's often at heavier doping and lower temperature too. Those values, of which some even have their sign reversed, hang on the overlap, and on giving electrons and holes the same relaxation time.", "The bands have an overlap of 0.29 eV, against an overlap of 0.33 eV without spin–orbit coupling. A narrow gap or an overlap can change much with the method, and these results with it. r²SCAN puts empty f bands too low and filled ones too high, so these results would be unreliable if the narrow f bands of La lay near a band edge, which this calculation doesn't tell.", "Within 0.3 eV of their top, the valence bands have maxima at Γ (one valley) and at a point near k = (0, 0, 0.15) (2 valleys, 0.15 eV lower). Here k is in the reciprocal axes of the conventional cell. Valleys with a barrier of under 15 meV between them count as one. Where two bands cross, the interpolation can make the crossing look like a valley.", "The sums count the calculated bands' states within 1.2 eV of the band edges, with BoltzTraP2's limit on the Fermi function's argument (fd._FD_XMAX) set to 60. For the second set, our script finds the mean squared velocity at each energy in bins of 0.005 meV, on up to eight randomly shifted k-meshes.", "BoltzTraP2 interpolated the bands from 2,852 k-points that symmetry leaves distinct, and misses further points near the edges by about 1 meV. The crystal's lattice planes lie up to 8.2 Å apart, so each k-point near a band edge was put on a line of 20 across the zone, at right angles to those planes. As a check, the sums were repeated with lines of half as many, and with a Fourier series that is smoother from one line to the next, and on a coarser mesh of the interpolated bands, each time with other random shifts. That changes the given tables of Seebeck coefficients and conductivities by 4% or less, with a coefficient's size taken as at least 86 μV/K and at most 500. Any that it changes by over 5%, or doesn't give, is null, as is an axis's coefficient wherever its conductivity is. So is any mass or power factor that rests on one, or itself changes by over 10%, or whose best doping isn't settled.", "If the real crystal has a gap, even HSE06 may leave it too narrow or closed, since the structure was relaxed without one, which can move the bonds that set it.", "The undoped values hang on the overlap, and the coefficient above all on the assumption that electrons and holes have the same relaxation time. At 300 and 600 K the two sets disagree even in its sign, so the bands alone don't settle it.", "The highest power factor is sought among the dopings of 10¹⁷ to 10²¹ per cm³ that give the coefficient the carriers' own sign, and leave the Fermi level within 0.5 eV of the overlap. At 300, 600 and 900 K its coefficient is under 100 μV/K in size, so the carriers' own conduction of heat would leave a poor thermoelectric."]}, "run_times": {"this_property": ["r²SCAN single point, 2 runs (6 atoms): 9 s (75 k-points) and 11 s (726 k-points) on 4 vCPUs (AMD EPYC).", "r²SCAN single point with band energies, 2 runs (6 atoms, 405 k-points): 9 s (bands at 8 k-points) and 17 s (bands at 128 k-points) on 4 vCPUs (AMD EPYC).", "r²SCAN single point with band energies (6 atoms, 405 k-points, bands at 382 k-points): 10 s on 16 vCPUs (AMD EPYC).", "r²SCAN+SOC single point with band energies, 4 runs (6 atoms, 405 k-points): from 13 s (bands at 30 k-points) to 33 s (bands at 242 k-points) on 16 vCPUs (AMD EPYC), summing to 1.7 min.", "r²SCAN+SOC single point with band energies, 9 runs (6 atoms, 405 k-points): from 3.0 min (bands at 249 k-points) to 5.0 min (bands at 250 k-points) on 4 vCPUs (Intel Xeon), summing to 37 min.", "BoltzTraP2, band interpolation and Boltzmann transport, 4 runs (6 atoms, 10 bands): from 1.9 min to 4.2 min (both of those: 2,852 irreducible k-points) on 4 vCPUs (AMD EPYC), summing to 14 min.", "BoltzTraP2, band interpolation and search for valleys (6 atoms, 10 bands, 609 irreducible k-points): 26 s on 4 vCPUs (Intel Xeon).", "Together these used 3.9 vCPU-hours."]}}